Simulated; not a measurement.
{"what": "Decomposition of SiI2(CH3)2 in the gas", "formula": "SiC2H6I2", "about": "The first step by which one uncharged molecule falls into two, in the gas, which competes with atomic layer deposition. Routes of several steps, chains of radicals, reactions between molecules and those on surfaces weren't searched, and any of them can be far faster. The molecule is a precursor, a co-reactant or a possible by-product of a cycle that deposits a conductor, and may never have been made. Formulas show which atoms are joined, and no multiple bonds.", "method": {"program": "The DFT code, in Gaussian basis sets, with all electrons and scalar relativity (X2C), but for the values that are marked as in plane waves.", "search": "The learned potential OrbMol-v2 searched each species' shapes, conformers and spins. It also ranked the breaking of every bond outside a ring, and the usual eliminations, in which an atom or group moves through a ring of up to six to another that then leaves. It sought the saddles of up to six with low products. DFT followed the loss of each ligand from a metal, and what the potential found likeliest of the rest. Retro-ene steps, those that break two bonds of a ring, and most within one alkyl group weren't searched.", "structures": "The lowest few forms of each low spin, and the saddles, were relaxed in PBE0-D3(BJ), which also gave the harmonic vibrations. That used x2c-TZVPPall on C and H, and the energies' basis on other atoms.", "energies": "Single points on those structures, each with a search for lower electronic states, in x2c-TZVPPall (quadruple zeta from K on) with added diffuse functions, and with no counterpoise correction. Open shells are unrestricted, and so is a singlet where that lowers it. Each species has the spin that is lowest in ωB97M-V, which is the main method, and a saddle has the molecule's. ωB97M(2) is a double hybrid, which can fail badly for a partly filled d shell.", "CCSD(T)": "On restricted Hartree–Fock orbitals, in x2c-TZVPPall, plus MP2's change on going to x2c-QZVPPall with added diffuse functions. Hf to Hg instead have cc-pwCVTZ-PP and cc-pwCVQZ-PP, with core potentials. The valence is correlated, with any shells just under it. It isn't extrapolated to a complete basis.", "plane_waves": "Four functionals that are used on metals' surfaces are shown for comparison, and enter no rate. They are PAW single points on the same structures and spins, with 10 Å or more between periodic images, and cutoffs centred on 510 or 570 eV. RPBE has no dispersion, and optB88-vdW is close kin to rev-vdW-DF2, so their agreement shows little.", "thermal_terms": "An ideal gas of rigid rotors with unscaled harmonic vibrations, in one conformer. The entropy of modes under about 100 cm⁻¹ is damped by Grimme's formula. All the methods share these terms, and the spin–orbit shift.", "charges_and_bond_orders": "Intrinsic charges come from the DFT code's own form of intrinsic atomic orbitals, and bond orders are Wiberg–Mayer indices in similar orbitals.", "rates": "A channel with a saddle has transition-state theory's rate, with no tunnelling. One without is a rough ceiling, as no path was calculated: the equilibrium constant, times the rate at which its products would rejoin at every collision of hard spheres 5 Å across. That ceiling and kT/h cap every channel. A barrier to rejoining, a change of spin or the need to line up can make the real rate lower by powers of ten. Each is then slowed to 100 Pa of N2 by Lindemann and Hinshelwood's formula, with strong collisions and harmonic states. They're forward rates alone, and an error of 10 kJ/mol changes one 8-fold at 300 °C. The shared entropies' error can be tenfold too, and isn't in the spread."}, "check_against_measurements": "On 36 measured main-group bond enthalpies (nearly all to H, halogens or alkyls, and none of them to Ga or In), ωB97M-V is off by a mean of 10 kJ/mol (3.1%), and passes the marks that were set beforehand. A check on 9 measured activation energies (of β-hydride elimination from alkyls of B, Al and Ga, and of the decay of SiH4, Si2H6 and GeH4) missed its marks, as only 5 gave a saddle in PBE0. With ωB97M-V added for such saddles, 9 of the same cases give one, and ωB97M-V is off by a mean of 10 kJ/mol (6.3%), and most on Si2H6, whose saddle lies under its products. Its changes between like molecules are 83% off, and too few are clear for a verdict. Against 5 measured rates of silanes' and aluminium alkyls' eliminations at high pressure, the rates were off by a mean factor of 18.1 in ωB97M-V, 19.8 in PBE0-D3(BJ) and 86.0 in r²SCAN-D4. As free-energy barriers, in ωB97M-V, 8 differences between them of over 0.2 eV (0.68 on average) were 29% off, and 100% had the right sign. So ωB97M-V missed our pass mark (tenfold, with differences under 50% off and 85% right in sign). No transition metal's rate was checked, nor the slowing at low pressure.", "searched": {"starts_of_the_molecule": 16, "channels_ranked_by_the_learned_potential": 8, "saddles_sought": 2, "saddles_that_it_found": 1}, "doubts": ["Some of these results are doubtful; see the notes after them."], "channels": [{"reaction": "SiI2(CH3)2 → SiI(CH3)2 + I", "how": "a covalent bond breaks", "products_less_the_molecule": {"enthalpy_at_298_K_kJ_per_mol": {"ωB97M-V": 314.0, "PBE0-D3(BJ)": 310.9, "r²SCAN-D4": 302.8, "ωB97M(2)": 322.6, "CCSD(T)": 317.6}, "agreement": "They agree on its sign, and span 20 kJ/mol, or 6% of ωB97M-V's.", "the_same_in_plane_waves": {"rev-vdW-DF2": 302.7, "r²SCAN+rVV10": 305.3, "optB88-vdW": 299.9, "RPBE": 272.4}, "spin–orbit_shift_within_those_kJ_per_mol (self-consistent two-component PBE0's)": -31.9, "PBE0-D3(BJ)_entropy_at_298_K_and_1_bar_J_per_mol_K": 145}, "ceiling_on_the_forward_rate_at_300_°C": {"log10_per_s_in_100_Pa_of_N2": {"ωB97M-V": -11.4, "PBE0-D3(BJ)": -11.1, "r²SCAN-D4": -10.4, "ωB97M(2)": -12.2, "CCSD(T)": -11.7}, "in_ωB97M-V": {"at_high_pressure": {"log10_per_s": -11.4, "Arrhenius_energy_kJ_per_mol": 313, "log10_of_the_prefactor_per_s": 17.1}, "log10_of_the_share_of_10_Pa_of_this_reactant_that_this_step_alone_would_split_at_equilibrium": -8.5}}}, {"reaction": "SiI2(CH3)2 → SiI2CH3 + CH3", "how": "a covalent bond breaks", "products_less_the_molecule": {"enthalpy_at_298_K_kJ_per_mol": {"ωB97M-V": 377.0, "PBE0-D3(BJ)": 355.4, "r²SCAN-D4": 336.8, "ωB97M(2)": 377.3, "CCSD(T)": 368.5}, "agreement": "They agree on its sign, and span 40 kJ/mol, or 11% of ωB97M-V's.", "the_same_in_plane_waves": {"rev-vdW-DF2": 346.1, "r²SCAN+rVV10": 338.7, "optB88-vdW": 341.7, "RPBE": 314.4}, "spin–orbit_shift_within_those_kJ_per_mol (self-consistent two-component PBE0's)": -1.0, "PBE0-D3(BJ)_entropy_at_298_K_and_1_bar_J_per_mol_K": 171}, "ceiling_on_the_forward_rate_at_300_°C": {"log10_per_s_in_100_Pa_of_N2": {"ωB97M-V": -15.4, "PBE0-D3(BJ)": -13.5, "r²SCAN-D4": -11.8, "ωB97M(2)": -15.5, "CCSD(T)": -14.7}, "in_ωB97M-V": {"at_high_pressure": {"log10_per_s": -15.4, "Arrhenius_energy_kJ_per_mol": 375, "log10_of_the_prefactor_per_s": 18.8}, "log10_of_the_share_of_10_Pa_of_this_reactant_that_this_step_alone_would_split_at_equilibrium": -10.7}}}, {"reaction": "SiI2(CH3)2 → SiI2CH2 + CH4", "how": "H moves from C to C through a ring of 4 atoms, and the bond between that C and Si breaks", "products_less_the_molecule": {"enthalpy_at_298_K_kJ_per_mol": {"ωB97M-V": 242.3, "PBE0-D3(BJ)": 243.3, "r²SCAN-D4": 232.4, "ωB97M(2)": 240.2, "CCSD(T)": 232.7}, "agreement": "They agree on its sign, and span 11 kJ/mol, or 4% of ωB97M-V's.", "the_same_in_plane_waves": {"rev-vdW-DF2": 216.7, "r²SCAN+rVV10": 235.3, "optB88-vdW": 216.7, "RPBE": 193.9}, "spin–orbit_shift_within_those_kJ_per_mol (self-consistent two-component PBE0's)": -1.0, "PBE0-D3(BJ)_entropy_at_298_K_and_1_bar_J_per_mol_K": 142}, "saddle": {"notes": "It's the lowest of 16 tries with the learned potential, refined in PBE0-D3(BJ). It was followed downhill to both sides in PBE0-D3(BJ).", "over_the_molecule": {"enthalpy_at_298_K_kJ_per_mol": {"ωB97M-V": 387.7, "PBE0-D3(BJ)": 371.5, "r²SCAN-D4": 364.2, "ωB97M(2)": 392.0, "CCSD(T)": 388.1}, "agreement": "They agree on its sign, and span 28 kJ/mol, or 7% of ωB97M-V's.", "the_same_in_plane_waves": {"rev-vdW-DF2": 347.2, "r²SCAN+rVV10": 363.6, "optB88-vdW": 353.5, "RPBE": 347.9}, "spin–orbit_shift_within_those_kJ_per_mol (self-consistent two-component PBE0's)": -0.8, "PBE0-D3(BJ)_entropy_at_298_K_and_1_bar_J_per_mol_K": 7}, "in_PBE0-D3(BJ)": {"imaginary_wavenumber_cm⁻¹": 928, "breaking": [{"bond": "C–H", "length_Å": 1.766, "PBE0_order": 0.19}, {"bond": "Si–C", "length_Å": 2.166, "PBE0_order": 0.34}], "forming": [{"bond": "C–H", "length_Å": 1.268, "PBE0_order": 0.5}], "atoms_Å": "C 0.000 0.000 0.000; H -0.841 -0.974 -1.209; H 0.975 0.364 0.307; H -0.797 0.737 0.097; Si -0.449 -1.661 0.292; C -1.752 -1.827 -1.429; H -1.721 -2.909 -1.296; H -2.716 -1.425 -1.126; H -1.581 -1.658 -2.499; I -1.975 -2.754 1.932; I 1.327 -3.233 -0.233"}}, "forward_rate_at_300_°C": {"log10_per_s_in_100_Pa_of_N2": {"ωB97M-V": -21.9, "PBE0-D3(BJ)": -20.4, "r²SCAN-D4": -19.8, "ωB97M(2)": -22.3, "CCSD(T)": -21.9}, "in_ωB97M-V": {"at_high_pressure": {"log10_per_s": -21.9, "Arrhenius_energy_kJ_per_mol": 392, "log10_of_the_prefactor_per_s": 13.8}, "log10_of_the_share_of_10_Pa_of_this_reactant_that_this_step_alone_would_split_at_equilibrium": -5.3}}}, {"reaction": "SiI2(CH3)2 → C2H6 + SiI2", "how": "an elimination", "products_less_the_molecule": {"enthalpy_at_298_K_kJ_per_mol": {"ωB97M-V": 200.6, "PBE0-D3(BJ)": 204.5, "r²SCAN-D4": 207.2, "ωB97M(2)": 201.6, "CCSD(T)": 199.8}, "agreement": "They agree on its sign, and span 7 kJ/mol, or 4% of ωB97M-V's.", "the_same_in_plane_waves": {"rev-vdW-DF2": 170.5, "r²SCAN+rVV10": 209.7, "optB88-vdW": 170.6, "RPBE": 148.6}, "spin–orbit_shift_within_those_kJ_per_mol (self-consistent two-component PBE0's)": -1.7, "PBE0-D3(BJ)_entropy_at_298_K_and_1_bar_J_per_mol_K": 151}, "saddle": "In 48 tries the learned potential found no saddle that joins these, which doesn't show that there is none. It has no rate."}], "these_channels_together": {"conditions": "10 Pa of the vapour in 100 Pa of N2. In ωB97M-V at 300 °C the fastest is SiI2(CH3)2 → SiI(CH3)2 + I, which has only a ceiling. It's for single molecules, with no oligomer counted.", "fastest_of_them_at_300_°C": "the same in every method", "log10_of_the_ceiling_on_the_forward_rate_per_s": {"100 °C": {"ωB97M-V": -26.7, "PBE0-D3(BJ)": -26.2, "r²SCAN-D4": -25.1, "ωB97M(2)": -27.9, "CCSD(T)": -27.2}, "200 °C": {"ωB97M-V": -17.4, "PBE0-D3(BJ)": -17.1, "r²SCAN-D4": -16.2, "ωB97M(2)": -18.4, "CCSD(T)": -17.8}, "300 °C": {"ωB97M-V": -11.4, "PBE0-D3(BJ)": -11.1, "r²SCAN-D4": -10.3, "ωB97M(2)": -12.2, "CCSD(T)": -11.7}, "400 °C": {"ωB97M-V": -7.1, "PBE0-D3(BJ)": -6.9, "r²SCAN-D4": -6.2, "ωB97M(2)": -7.8, "CCSD(T)": -7.4}}, "spread_across_methods_in_powers_of_ten": {"100 °C": 2.8, "200 °C": 2.2, "300 °C": 1.8, "400 °C": 1.6}, "°C_at_which_the_ceiling_on_the_forward_rate_reaches_0.01_per_s": {"ωB97M-V": 580, "PBE0-D3(BJ)": 570, "r²SCAN-D4": 545, "ωB97M(2)": 605, "CCSD(T)": 590}, "°C_at_which_SiI2(CH3)2 → SiI(CH3)2 + I_alone_would_split_1%_of_10_Pa_of_its_reactant_at_equilibrium": {"ωB97M-V": 775, "PBE0-D3(BJ)": 760, "r²SCAN-D4": 735, "ωB97M(2)": "over 800", "CCSD(T)": 785}}, "species": [{"species": "SiI2(CH3)2", "spin_in_ωB97M-V": "singlet", "in_PBE0-D3(BJ)": {"bond_lengths_Å": {"C–H": [1.09], "Si–C": [1.86], "Si–I": [2.45]}, "dipole_moment_D": 2.32, "highest_filled_level_eV": -7.39, "orbital_gap_eV": 6.45, "zero_point_energy_kJ_per_mol": 199.9, "entropy_at_298_K_J_per_mol_K": 396, "atoms_Å": "C 0.000 0.000 0.000; H 0.435 0.260 -0.968; H 0.749 0.163 0.775; H -0.854 0.653 0.194; Si -0.553 -1.772 -0.016; C -1.833 -2.144 -1.310; H -2.121 -3.194 -1.276; H -2.720 -1.531 -1.139; H -1.431 -1.923 -2.301; I -1.491 -2.316 2.184; I 1.403 -3.194 -0.424"}}, {"species": "SiI(CH3)2", "spin_in_ωB97M-V": "doublet", "in_PBE0-D3(BJ)": {"bond_lengths_Å": {"C–H": [1.09], "Si–C": [1.87], "Si–I": [2.46]}, "atoms_Å": "C 0.000 0.000 0.000; H 0.375 -0.071 -1.021; H 0.846 0.176 0.670; H -0.465 -0.951 0.269; Si -1.249 1.385 0.166; C -1.877 1.544 1.923; H -2.374 0.618 2.223; H -2.586 2.366 2.014; H -1.041 1.728 2.604; I -0.177 3.502 -0.490"}}, {"species": "I", "spin_in_ωB97M-V": "doublet"}, {"species": "CH3", "spin_in_ωB97M-V": "doublet", "in_PBE0-D3(BJ)": {"bond_lengths_Å": {"C–H": [1.08]}, "atoms_Å": "C 0.000 0.000 0.000; H 0.208 0.568 0.894; H -0.318 -1.029 0.076; H 0.110 0.460 -0.970"}}, {"species": "SiI2CH3", "spin_in_ωB97M-V": "doublet", "in_PBE0-D3(BJ)": {"bond_lengths_Å": {"C–H": [1.09], "Si–C": [1.87], "Si–I": [2.45]}, "atoms_Å": "C 0.000 0.000 0.000; H 0.976 0.286 0.395; H -0.504 -0.655 0.713; H 0.139 -0.536 -0.941; Si -1.036 1.531 -0.289; I -3.235 0.868 -1.143; I 0.118 3.002 -1.873"}}, {"species": "SiI2CH2", "spin_in_ωB97M-V": "singlet", "in_PBE0-D3(BJ)": {"bond_lengths_Å": {"C–H": [1.08], "Si–C": [1.69], "Si–I": [2.4]}, "atoms_Å": "C 0.000 0.000 0.000; H 0.847 0.550 0.389; H -0.315 0.201 -1.015; Si -0.808 -1.141 0.952; I -0.180 -1.650 3.215; I -2.694 -2.410 0.171"}}, {"species": "CH4", "spin_in_ωB97M-V": "singlet", "in_PBE0-D3(BJ)": {"bond_lengths_Å": {"C–H": [1.09]}, "atoms_Å": "C 0.000 0.000 0.000; H 0.445 -0.873 -0.475; H -1.022 0.125 -0.354; H -0.004 -0.137 1.080; H 0.582 0.885 -0.251"}}, {"species": "C2H6", "spin_in_ωB97M-V": "singlet", "in_PBE0-D3(BJ)": {"bond_lengths_Å": {"C–H": [1.09], "C–C": [1.52]}, "atoms_Å": "C 0.000 0.000 0.000; H -0.835 0.075 -0.699; H 0.750 -0.650 -0.455; H 0.440 0.995 0.092; C -0.451 -0.534 1.348; H -0.893 -1.528 1.256; H -1.201 0.117 1.803; H 0.384 -0.609 2.047"}}, {"species": "SiI2", "spin_in_ωB97M-V": "singlet", "in_PBE0-D3(BJ)": {"bond_lengths_Å": {"Si–I": [2.48]}, "atoms_Å": "I 0.000 0.000 0.000; Si 0.788 -1.321 -1.940; I 0.036 -3.612 -1.382"}}], "relaxed_again_in_plane_waves": {"method": "From the same search, relaxed in rev-vdW-DF2 with the spin held, and with vibrations by finite differences. Its entropy is harmonic, at 1 bar, with softer modes raised to 50 cm⁻¹.", "species": [{"species": "SiI2(CH3)2", "in_rev-vdW-DF2": {"spin": "singlet", "entropy_at_298_K_J_per_mol_K": 402, "wavenumbers_cm⁻¹_(imaginary_as_negative)": "77 137 166 167 174 175 177 290 366 651 685 743 773 805 843 1235 1242 1393 1398 1400 1411 2945 2946 3022 3024 3043 3044"}}]}, "notes_on_the_results": {"doubts": ["The total lacks SiI2(CH3)2 → C2H6 + SiI2, which has no rate but may be faster."]}, "run_times": ["search over shapes, conformers and spins, with the learned potential OrbMol-v2, 8 runs (3 to 11 atoms): 8 to 25 s each on 4 vCPUs (AMD EPYC, Intel Xeon).", "rev-vdW-DF2 relaxations and vibrations in plane waves, in the DFT code (11 atoms): 652 s on 8 vCPUs (AMD EPYC).", "single points in four functionals in plane waves, in the DFT code, 11 runs (1 to 11 atoms): 52 to 297 s each on 8 vCPUs (AMD EPYC).", "PBE0-D3(BJ) relaxations and vibrations, in the DFT code (11 atoms): 128 s on 8 vCPUs (AMD EPYC).", "single points in four functionals, with PBE0's charges and bond orders, in the DFT code, 2 runs (11 atoms): 60 to 120 s each on 8 vCPUs (AMD EPYC).", "survey of the ways to fall apart, with the learned potential OrbMol-v2 (11 atoms): 35 s on 4 vCPUs (AMD EPYC).", "PBE0 single points without and with spin–orbit coupling, in the DFT code, 10 runs (1 to 11 atoms): 3 to 53 s each on 4 vCPUs (AMD EPYC).", "CCSD(T) in a triple-zeta basis, and MP2 in a quadruple-zeta one, in the DFT code, 5 runs (6 to 11 atoms): 23 to 112 s each on 16 vCPUs (AMD EPYC).", "PBE0-D3(BJ) relaxations and vibrations, in the DFT code, 8 runs (1 to 10 atoms): 8 to 608 s each on 4 vCPUs (AMD EPYC).", "single points in four functionals, with PBE0's charges and bond orders, in the DFT code, 8 runs (1 to 10 atoms): 8 to 105 s each on 4 vCPUs (AMD EPYC).", "CCSD(T) in a triple-zeta basis, and MP2 in a quadruple-zeta one, in the DFT code, 4 runs (1 to 8 atoms): 4 to 8 s each on 4 vCPUs (AMD EPYC).", "search for a saddle point, with the learned potential OrbMol-v2, 2 runs (11 atoms): 118 to 241 s each on 4 vCPUs (AMD EPYC).", "PBE0-D3(BJ) saddle search and vibrations, in the DFT code (11 atoms): 417 s on 8 vCPUs (AMD EPYC).", "CCSD(T) in a triple-zeta basis, and MP2 in a quadruple-zeta one, in the DFT code (3 atoms): 9 s on 8 vCPUs (AMD EPYC)."]}